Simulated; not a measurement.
{"formula": "ScPdZnAl", "space_group": "F-43m", "property": "plasma frequency and Fermi velocity", "method": {"name": "r²SCAN", "program": "The DFT code and BoltzTraP2 26.3.1", "known_error": "In our tests on 28 metals, its plasma frequencies missed the measured ones by 13% in the median and were mostly too high, most of all in the magnets Fe and FeSn, at 1.7 and 2.6 times the measured."}, "notes": ["BoltzTraP2 interpolated the bands from 120 irreducible k-points. The sums over the Fermi surface are at 300 K, without spin–orbit coupling. The plasma frequency is Drude's, unscreened. All electrons are taken to have one mean free path λ, which isn't calculated. Correlations that make electrons heavier are left out."], "values": {"plasma_frequency_eV": 4.87, "rms_fermi_velocity_1e5_m_per_s": 6.16, "resistivity_times_mean_free_path_1e-16_ohm_m2": 13.3}, "structure": {"cell": {"a": 6.345}, "sites": [["Sc", "4a", 0, 0, 0], ["Pd", "4c", 0.25, 0.25, 0.25], ["Zn", "4d", 0.75, 0.75, 0.75], ["Al", "4b", 0.5, 0.5, 0.5]], "relaxed_in": "r²SCAN", "starting_structure": "a calculated one from the Alexandria database"}, "ground_state": {"method": "r²SCAN", "program": "dft", "energy_above_hull_meV_per_atom": 30, "magnetic_order": "none"}, "notes_on_the_results": {"notes": ["On their own k-mesh, these sums have 0.38 states per eV and atom at the Fermi level."]}, "run_times": {"this_property": ["r²SCAN single point with band energies, 3 runs (4 atoms, 9×9×9 k-mesh): from 8 s (bands at 56 k-points) to 15 s (bands at 320 k-points) on 4 vCPUs (AMD EPYC), summing to 31 s.", "BoltzTraP2, band interpolation and Boltzmann transport, 2 runs (4 atoms, 3 bands): 6 s (56 irreducible k-points) and 7 s (120 irreducible k-points) on 4 vCPUs (AMD EPYC).", "Together these used 2.9 vCPU-minutes."]}}